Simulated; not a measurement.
{"formula": "CdPuF6", "space_group": "R-3m", "property": "relaxed structure and formation energy", "method": {"name": "r²SCAN+U (U = 1 eV on Pu)", "program": "dft", "known_error": "On 18 oxides and halides of Np and Pu in our tests, each left out of the fit of its elements' energies, it missed measured formation enthalpies by 0.04 eV per atom on average, but, partly against estimated enthalpies, it put some halides 0.05 to 0.27 too low."}, "notes": ["A learned potential took the relaxation's first steps, and DFT finished it. No distortion of lower symmetry was looked for, except any that an order of spins or orbitals brings, so the crystal may be unstable against one.", "The values with spin–orbit coupling rest on a further run, with no atom moved and the spins started along c. All the others leave it out.", "The hull is built from a list of measured and predicted phases of these elements, in the same method. Most of those were relaxed by a learned potential and then loosely by DFT, which in a few left the potential's cell as it was.", "The energies of the metals with a U, and of O₂, F₂ and Cl₂, each have a shift that is fitted to measured formation enthalpies.", "The density takes Pu's mass number as 244.", "The formation energy is relative to hcp Cd, Pu's fitted energy and F₂'s fitted energy.", "The moments on plutonium are the spins alone, without the orbital moment, which opposes the spin and is usually as large or larger. The real moments on plutonium, and their order, may be quite different, or they may vanish.", "Plutonium has no stable isotope, so this crystal is radioactive.", "The formation energy isn't corrected for spin–orbit coupling.", "In our tests on NpO₂ and PuO₂, the gap in r²SCAN+U was 0.9 to 1.4 eV too narrow (against the measured gaps in McCleskey et al., J. Appl. Phys. 113, 013515, 2013).", "r²SCAN+U can choose the wrong magnetic order, or give one to a crystal that really has none."], "caution": "Some of these results are doubtful; see the notes after them.", "values": {"formation_energy_eV_per_atom": -3.289, "energy_above_hull_meV_per_atom": 83, "band_gap_eV": 2.07, "gap_is_direct": false, "least_direct_gap_eV": 2.19, "density_g_per_cm3": 4.66, "volume_Å3_per_atom": 20.97, "magnetic_order": "ferromagnetic", "kind_of_order_is_decided_in_this_method": false, "net_moment_μB_per_formula_unit": 4.0, "band_gap_with_spin_orbit_eV": 2.17, "dimensions_of_bonding": 3, "is_polar": false, "nearest_neighbours_Å": {"Pu–F": 2.16, "Cd–F": 2.22}, "neighbours": {"Cd": "6 F at 2.22 Å [CdF₆ octahedron]", "Pu": "6 F at 2.16 Å [PuF₆ octahedron]", "F": "1 Pu at 2.16 Å and 1 Cd at 2.22 Å"}, "lowest_mixture_of_other_formulas": [{"formula": "PuF4", "space_group": "C2/c", "share_of_atoms": 0.625, "formation_energy_eV_per_atom": -3.89, "structure_is_from": "the Materials Project"}, {"formula": "CdF2", "space_group": "Fm-3m", "share_of_atoms": 0.375, "formation_energy_eV_per_atom": -2.509, "structure_is_from": "the Materials Project"}], "energy_above_that_mixture_meV_per_atom": 83}, "structure": {"cell": {"a": 6.092, "c": 15.66}, "sites": [["Cd", "3a", 0, 0, 0], ["Pu", "3b", 0, 0, 0.5], ["F", "18h", 0.1634, 0.8366, 0.5834]], "relaxed_in": "r²SCAN+U (U = 1 eV on Pu)", "before_relaxation": {"source": "a calculated one from the Open Quantum Materials Database", "left_out_as_compressed": true, "compared_with": "the relaxed cell, which is over 3% larger"}}, "notes_on_the_results": {"notes": ["The lowest orders that were compared lie within 1 meV per magnetic atom of each other, so in this method the crystal would order only below about 10 K, if at all, unless other pairs of spins couple more strongly.", "The crystal's relaxation began in space group Fm-3m with 8 atoms in the primitive cell, and didn't keep that symmetry.", "Through its 6 F, Cd shares corners with 6 Pu. Through its 6 F, Pu shares corners with 6 Cd.", "Another structure of this formula, one from OQMD in space group Fm-3m, is level with the crystal, and has nearly the same volume.", "The magnetic order is undecided, since the lowest states are too close to rank with confidence.", "The gap depends on the order: in r²SCAN+U and on the same k-points, another state, with opposed spins and no net moment, has a gap that is 0.06 eV wider.", "Occupations of the f shells' natural orbitals, out of 1 for each spin, with U = 1 eV on Pu: Pu, majority 0.99, 0.98 × 3, 0.12 × 2, 0.07 and minority 0.10 × 2, 0.09, 0.04 × 3, 0.00. These 5f orbitals are found without spin–orbit coupling, which would mix them, so the real states are combinations of them.", "The electrons with a U may settle in several states, and this is the lowest that a search found in this cell. The orbitals with a U have less symmetry than the starting structure, and the atoms were free to follow. An order of f orbitals can distort a crystal far more here than it really does.", "The band gap is indirect, from the zone-boundary point k = (0.5, 0, 0.5) to the zone-boundary point k = (0, 0, 1.5). Both edges of the gap belong to the majority spin. The least direct gap within one spin lies at the zone-boundary point k = (0.5, 0, 0.5). Here k is in the reciprocal axes of the conventional cell."]}, "run_times": {"relaxation_and_ground_state": ["The learned potential PET-OMat, first guess at the structure, which DFT may not use (8 atoms): 9 s on 4 vCPUs (AMD EPYC).", "r²SCAN+U single point, 11 runs (spin-polarised): from 5 s (8 atoms, 3×3×3 k-mesh, light settings) to 55 s (16 atoms, 32 k-points, light settings) on 4 vCPUs (Intel Xeon), summing to 4.7 min.", "r²SCAN+U single point (16 atoms, 108 k-points, spin-polarised): 23 s on 16 vCPUs (AMD EPYC).", "r²SCAN+U search for the lowest filling of the orbitals, 3 runs (8 atoms, 16 k-points, spin-polarised, light settings): 8 to 54 s each on 4 vCPUs (Intel Xeon), summing to 1.7 min.", "r²SCAN+U relaxation, 3 runs (8 atoms, spin-polarised): from 73 s (4×4×4 k-mesh, 7 steps) to 12 min (48 k-points, 31 steps) on 4 vCPUs (Intel Xeon), summing to 16 min.", "r²SCAN+U single point with band energies (8 atoms, 6×6×6 k-mesh, bands at 60 k-points, spin-polarised): 12 s on 16 vCPUs (AMD EPYC).", "r²SCAN+U single point with band energies, 3 runs (8 atoms, spin-polarised): from 20 s (50 k-points, bands at 10 k-points) to 36 s (6×6×6 k-mesh, bands at 22 k-points) on 4 vCPUs (Intel Xeon), summing to 84 s.", "r²SCAN+U+SOC single point with band energies (8 atoms, 50 k-points, bands at 10 k-points): 69 s on 4 vCPUs (Intel Xeon).", "Together these used 1.8 vCPU-hours."]}}